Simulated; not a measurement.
{"formula": "Mg2ZnGa", "space_group": "P2_1/m", "property": "electric field gradients and quadrupole couplings", "method": {"name": "r²SCAN", "program": "dft", "known_error": "In our tests on 74 crystals, 83 quadrupole couplings of various elements lay typically 10% from the measured ones, and within 25% four times in five, though small ones can be far off."}, "notes": ["The gradients are for atoms at rest. Vzz is the tensor's principal value of largest size. A coupling is the size of eQVzz/h, for the isotope's tabulated quadrupole moment Q (Stone, IAEA, INDC(NDS)-0833, 2021). A site's number counts its element's sites in the structure's order."], "caution": "Some of these results are doubtful; see the notes after them.", "values": {"sites": {"Mg1": {"Vzz_1e21_V_per_m2": -0.63, "asymmetry": 0.79, "isotope": "25Mg", "quadrupole_coupling_size_MHz": 3.03, "highest_NQR_line_MHz": 0.83}, "Mg2": {"Vzz_1e21_V_per_m2": -0.47, "asymmetry": 0.81, "isotope": "25Mg", "quadrupole_coupling_size_MHz": 2.26, "highest_NQR_line_MHz": 0.618}, "Zn": {"Vzz_1e21_V_per_m2": 5.22, "asymmetry": 0.15, "isotope": "67Zn", "quadrupole_coupling_size_MHz": 15.4, "highest_NQR_line_MHz": 4.6}, "Ga": {"Vzz_1e21_V_per_m2": 7.65, "asymmetry": 0.22, "Vzz_axis": "along c", "isotope": "69Ga", "quadrupole_coupling_size_MHz": 31.6, "highest_NQR_line_MHz": 16.0}}}, "structure": {"cell": {"a": 5.384, "b": 4.256, "c": 6.759, "beta": 107.99}, "sites": [["Mg", "2e", 0.1786, 0.25, 0.4238], ["Mg", "2e", 0.1866, 0.25, 0.9189], ["Zn", "2e", 0.6378, 0.25, 0.2867], ["Ga", "2e", 0.6451, 0.25, 0.7844]], "relaxed_in": "r²SCAN", "starting_structure": "a calculated one from the Alexandria database"}, "ground_state": {"method": "r²SCAN", "program": "dft", "energy_above_hull_meV_per_atom": 28, "magnetic_order": "none"}, "notes_on_the_results": {"notes": ["By Löwdin's projections, Ga's p orbital along the axis of Vzz holds 1.14 electrons, and the two across it 1.29 each on average. These counts move charge from anions to cations, so they compare only between sites with like neighbours, and to about 0.03 electron. In our tests an imbalance of under 0.2 electron followed the gradient poorly.", "At Mg1, Mg2 and Zn, a coarser mesh of k-points may change the gradient by up to a quarter, or by 0.04 × 10²¹ V/m² where it is small.", "Where the asymmetry is near 1, Vzz's sign and axis say little."]}, "run_times": {"this_property": ["r²SCAN single point with electric field gradients, 2 runs (8 atoms): 16 s (1,260 k-points) and 29 s (2,688 k-points) on 16 vCPUs (AMD EPYC).", "r²SCAN single point (8 atoms, 560 k-points): 12 s on 16 vCPUs (AMD EPYC).", "Together these used 15 vCPU-minutes."]}}